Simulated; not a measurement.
{"molecule": "Ir(EtCp)(C2H4)", "what": "The cross section and rate for the ionisation of (ethylcyclopentadienyl)(ethylene)iridium by electrons, with its polarisability, in the gas", "formula": "C9H13Ir", "ligands": {"EtCp": "ethylcyclopentadienyl", "C2H4": "ethylene"}, "about": "Each species is calculated as one molecule in vacuum, in its lowest form found. Molecules are chosen to fill series, and some have never been made.", "series": ["The ions of Ir(C2H4)X, in the gas", "The ions of Ir(EtCp)L (L neutral), in the gas", "The ions of Ir(EtCp)(C2H4)ₙ, in the gas"], "method": {"structure": "The lowest form found of the neutral, a singlet, from starts that the learned potential OrbMol-v2 proposed. It was relaxed in ωB97X-D3(BJ), in PySCF.", "cross_section": "The binary-encounter-Bethe (BEB) model of Kim and Rudd (Phys. Rev. A 50, 3954), a formula with no fitted constant, on the binding and kinetic energies of Hartree–Fock orbitals from PySCF 2.15.1. Those are in def2-TZVP. The level with the largest share (86%) of the orbital that ωB97X-D3(BJ)'s ion lacks is moved to ωB97M-V's vertical ionisation energy, as is any that lies above that, and the others keep Hartree–Fock's energies, which are often too deep. The rates depend strongly on those levels, so they're rougher than the peak. It's the total over all the ions that a collision gives, but leaves out excitation followed by autoionisation. Orbitals of like energies are listed together. Atoms beyond Ne have that basis uncontracted, and SBKJC core potentials, after Huo and Kim (Chem. Phys. Lett. 319, 576). Ionisation from those cores is left out.", "on_G₀W₀'s_levels": "The same sum, on ωB97X-D3(BJ)'s orbitals in that basis, with their binding energies from PySCF's G₀W₀ (density-fitted, by analytic continuation), and with no level moved. Each estimates a band of the photoelectron spectrum, without spin–orbit coupling, though beyond about 20 eV a real band often breaks up into satellites. Levels that DFT puts deeper than 40 eV only keep DFT's energies, and are marked so. A level's make-up is Löwdin's, in the free atoms' orbitals.", "dipole_and_polarisability": "ωB97M-V without its VV10 term, in PySCF, with all electrons in x2c-TZVPPall and diffuse functions. The polarisability is the electronic part alone, from the dipole in small static fields."}, "checks_against_measurements": ["On 1 measured peak cross section of a transition metal's compound, BEB on Hartree–Fock's levels is off by 0.30 Å² (2.0%), but that is too few to judge. BEB on G₀W₀'s levels is off by 9.7%.", "The rates, and the cross sections away from the peak, aren't checked.", "On 23 measured first photoelectron bands of transition metals' compounds (mostly closed shells), G₀W₀ is off by a mean of 0.25 eV (2.6%) and at most 0.7 eV, which passes the limit of 5% that was set beforehand. Their deeper levels aren't checked.", "On 16 measured polarisabilities (of hydrides, halides, three metallocenes and OsO4), ωB97M-V is off by a mean of 0.31 Å³ (3.6%), which passes the limit of 6% that was set beforehand, as do its trends. It had no case like this one, so this counts as unchecked."], "vertical_ionisation_energy_eV": {"ωB97M-V": 7.01, "PBE0-D3(BJ)": 6.93, "r²SCAN-D4": 6.86, "B2GP-PLYP-D3(BJ)": 7.03}, "Hartree–Fock_orbitals_[binding_eV,kinetic_eV,electrons]": [[7.4, 36.0, 2, "moved to the ionisation energy"], [9.4, 52.6, 2], [9.6, 41.3, 2], [9.9, 52.0, 2], [10.4, 45.6, 2], [11.1, 39.3, 2], [11.4, 40.0, 2], [13.0, 28.9, 2], [13.3, 31.6, 2], [13.7, 33.4, 4], [14.7, 30.8, 2], [14.8, 34.5, 2], [15.3, 33.5, 2], [15.6, 30.3, 2], [16.0, 31.5, 4], [16.4, 26.4, 2], [16.9, 24.2, 2], [19.0, 31.3, 2], [20.5, 33.9, 4], [21.1, 33.5, 2], [23.2, 35.9, 2], [26.0, 39.9, 2], [27.0, 39.5, 4], [28.8, 36.5, 2], [32.5, 38.0, 2], [65.8, 59.9, 6], [113.2, 45.6, 2], [305.8, 435.9, 18]], "BEB_cross_section_Å²": {"8 eV": 0.281, "10 eV": 0.973, "12 eV": 2.42, "15 eV": 5.19, "20 eV": 10.9, "30 eV": 19.2, "50 eV": 26.2, "70 eV": 27.6, "100 eV": 26.8, "200 eV": 21.3, "500 eV": 12.5, "1000 eV": 7.57}, "its_peak": {"eV": 74, "Å²": 27.6}, "BEB_rate_coefficient_for_Maxwellian_electrons_m³_per_s": {"kT = 2 eV": {"value": 1.4e-15, "with_the_methods'_highest_and_lowest_ionisation_energies": [1.4e-15, 1.5e-15]}, "kT = 3 eV": {"value": 8.2e-15, "with_the_methods'_highest_and_lowest_ionisation_energies": [8.2e-15, 8.6e-15]}, "kT = 5 eV": {"value": 4.4e-14, "with_the_methods'_highest_and_lowest_ionisation_energies": [4.3e-14, 4.4e-14]}, "kT = 10 eV": {"value": 2e-13, "with_the_methods'_highest_and_lowest_ionisation_energies": [2e-13, 2e-13]}}, "on_G₀W₀'s_levels": {"G₀W₀_levels_[binding_eV,kinetic_eV,electrons,make-up]": [[7.0, 40.4, 2, "64% C 2p, 31% Ir 5d"], [7.6, 53.5, 2, "81% Ir 5d"], [8.2, 49.8, 4, "70% Ir 5d, 20% C 2p"], [9.6, 36.5, 2, "77% C 2p"], [10.4, 40.1, 4, "62% C 2p, 29% Ir 5d"], [12.1, 29.4, 2, "52% C 2p, 43% H 1s"], [12.5, 33.6, 4, "64% C 2p, 32% H 1s"], [12.8, 33.8, 2, "74% C 2p, 20% H 1s"], [13.4, 36.4, 2, "77% C 2p"], [13.5, 31.3, 2, "75% C 2p"], [14.0, 33.4, 2, "74% C 2p"], [14.4, 32.5, 4, "68% C 2p, 24% H 1s"], [14.6, 30.1, 2, "66% C 2p, 20% H 1s"], [15.0, 26.5, 2, "65% C 2p, 24% H 1s"], [15.6, 24.8, 2, "69% C 2p, 24% H 1s"], [17.1, 32.6, 2, "58% C 2p, 21% H 1s"], [18.0, 32.4, 2, "50% C 2p, 24% H 1s"], [18.3, 36.0, 2, "50% C 2p, 24% C 2s"], [18.6, 34.6, 2, "37% C 2s, 35% H 1s"], [20.6, 36.7, 2, "37% C 2s, 32% C 2p"], [22.5, 40.9, 2, "52% C 2s, 27% C 2p"], [23.1, 40.4, 4, "57% C 2s, 20% C 2p"], [24.9, 37.3, 2, "60% C 2s, 20% C 2p"], [27.4, 38.6, 2, "62% C 2s, 24% C 2p"], [58.5, 60.6, 4, "99% Ir 5p", "DFT's"], [59.5, 60.0, 2, "97% Ir 5p", "DFT's"], [102.0, 46.7, 2, "96% Ir 5s", "DFT's"], [279.9, 435.5, 18, "99% C 1s", "DFT's"]], "BEB_cross_section_Å²": {"8 eV": 0.336, "10 eV": 1.86, "12 eV": 3.87, "15 eV": 7.68, "20 eV": 14.7, "30 eV": 24.2, "50 eV": 31.4, "70 eV": 32.6, "100 eV": 31.3, "200 eV": 24.5, "500 eV": 14.2, "1000 eV": 8.58}, "its_peak": {"eV": 69, "Å²": 32.6}, "BEB_rate_coefficient_for_Maxwellian_electrons_m³_per_s": {"kT = 2 eV": 2.2e-15, "kT = 3 eV": 1.2e-14, "kT = 5 eV": 6e-14, "kT = 10 eV": 2.6e-13}, "agreement": "Its first level, at 6.99 eV, is 1% below ωB97M-V's vertical ionisation energy without its spin–orbit shift. Its peak is 18% above that on Hartree–Fock's levels, and its rate at kT = 3 eV is 49% above theirs."}, "in_ωB97M-V": {"dipole_moment_D": 1.82, "mean_polarisability_Å³": 20.3}, "atoms_in_ωB97X-D3(BJ)_Å": "Ir 0.000 0.000 0.000; C -0.472 2.035 0.614; C -0.049 1.161 1.716; C -0.842 0.844 2.955; C -2.330 0.600 2.712; C 1.360 0.867 1.531; C 1.718 1.388 0.269; C 0.613 2.153 -0.276; H -1.454 2.491 0.500; H -0.711 1.685 3.659; H -0.389 -0.038 3.435; H -2.851 0.403 3.662; H -2.482 -0.265 2.050; H -2.813 1.471 2.242; H 1.992 0.296 2.209; H 2.684 1.259 -0.220; H 0.619 2.691 -1.222; C -1.613 -1.146 -0.582; C -0.691 -1.934 0.231; H -1.614 -1.346 -1.665; H -2.606 -0.863 -0.213; H -0.075 -2.683 -0.288; H -0.960 -2.248 1.247", "run_times": ["ωB97X-D3(BJ) relaxations of a neutral species, with its vibrations, and its single points in four functionals and with spin–orbit coupling, and its ions at that structure, its Hartree–Fock orbitals and its dipole in small fields, in PySCF (23 atoms): 1,487 s on 16 vCPUs (AMD EPYC).", "ωB97X-D3(BJ) single points of a neutral and its cation, with the neutral's Hartree–Fock orbitals and G0W0 levels, in PySCF (23 atoms): 237 s on 16 vCPUs (AMD EPYC)."]}